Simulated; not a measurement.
{"formula": "Ra3SrSn2O6", "space_group": "P-3m1", "property": "refractive index and optical absorption", "method": {"name": "r²SCAN by independent particles, moved to HSE06's gap, without excitons, local fields, phonons or spin–orbit coupling", "program": "dft", "known_error": "In our tests on 54 crystals with direct gaps over 1.2 eV, it missed the refractive index measured below the gap by 3% on average, while Abbe numbers were about a quarter too high, and absorption near the edge was often only half the measured."}, "notes": ["The onsets share the error of HSE06's gap. In our tests on 31 oxides and halides of Zn, Cd, Ga, In, Ge, Sn or Sb, HSE06's gap was nearly always narrower than the measured one, by 0.55 eV on average.", "The remaining notes are on the crystal's structure and ground state.", "Nearly all the compounds of Ra from which the hull is built are copies of like elements' compounds, so a missing competing phase is likelier than usual.", "The gap in r²SCAN is typically 20 to 30% too narrow, by our tests."], "values": {"refractive_index_at_long_wavelengths": 2.1, "electronic_permittivity": 4.4, "refractive_index_at_589_nm": 2.22, "refractive_index_at_589_nm_by_polarisation": {"across c": 2.27, "along c": 2.12}, "birefringence_at_long_wavelengths": 0.066, "birefringence_at_589_nm": 0.15, "abbe_number": 8.6, "onset_of_direct_absorption_at_1_per_μm_eV": 2.97, "onset_above_band_gap_eV": 0.34, "onset_of_direct_absorption_at_10_per_μm_eV": 3.06, "direct_absorption_at_589_nm_per_μm": 0, "efficiency_of_an_ideal_solar_cell_0.5_μm_thick_by_direct_absorption_percent": 4.3}, "structure": {"cell": {"a": 6.318, "c": 7.324}, "sites": [["Ra", "1a", 0, 0, 0], ["Ra", "2d", "1/3", "2/3", 0.3727], ["Sr", "1b", 0, 0, 0.5], ["Sn", "2d", "1/3", "2/3", 0.8498], ["O", "6i", 0.177, 0.823, 0.7003]], "relaxed_in": "r²SCAN", "starting_structure": "a guess, made by putting other elements into another crystal's structure, with its cell estimated from like compounds, by learned potentials and a fit to DFT's volumes"}, "ground_state": {"method": "r²SCAN", "program": "dft", "energy_above_hull_meV_per_atom": 0, "magnetic_order": "none"}, "notes_on_the_results": {"notes": ["Every transition is moved up by 0.42 eV, which makes the least direct gap 2.97 eV, as in HSE06. The band gap in HSE06 is 2.63 eV, and without phonons nothing is absorbed between the two.", "The transition across r²SCAN's least direct gap, at Γ, is allowed: its Kane energy 2|p|²/m is 3.36 eV, as a mean over polarisations (5.0 across c and 0.00 along c). That is summed over the 2 transitions within about 0.03 eV of the lowest.", "Some polarisation reaches 1 per μm at 2.97 eV, and at 3.47 eV all of them do, a spread of 0.50 eV. By axis, it is first reached at 2.97 eV across c and 3.47 eV along c.", "Up to 10 eV, the mean ε₂, smoothed by 0.1 eV, has peaks of 4.4 at 3.4 eV, 4.9 at 5.9 eV and 4.0 at 7.1 eV.", "Sunlight (AM1.5G) offers 4.7 mA/cm² above the band gap of 2.63 eV, of which a film 500 nm thick on a mirror, with no reflection at its front, absorbs 2.0 by direct transitions. With only the radiative loss of a perfect absorber with that gap, a film's efficiency would be 4.3%. With so indirect a gap a real film also absorbs with a phonon's help, as silicon does, and could be far more efficient."]}, "run_times": {"this_property": ["HSE06 single point with band energies (12 atoms, 4×4×4 k-mesh, bands at 3 k-points): 51 s on 32 vCPUs (Intel Xeon).", "r²SCAN single point with independent-particle optics, 2 runs (12 atoms, 100 k-points): 22 s (1 k-point for the optics, 43 empty bands) and 23 min (69 empty bands, k·p interpolation between the k-points) on 4 vCPUs (Intel Xeon).", "Together these used 2.0 vCPU-hours."]}}